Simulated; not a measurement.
{"formula": "AgTa3O8", "space_group": "Ibam", "property": "effective masses", "method": {"name": "r²SCAN without spin–orbit coupling or phonons, as the bare bands' conductivity masses, averaged over each edge's carriers at 300 K", "program": "The DFT code and BoltzTraP2 26.3.1", "known_error": "We have no test on bands as narrow as its holes', whose masses depend strongly on the functional, and whose real carriers often hop as small polarons, while in our tests the electrons' masses of 12 semiconductors were 8% off HSE06's."}, "notes": ["A carrier's mass is the harmonic mean over directions.", "The distance to the next band is the least at one k-point, among the states within 0.1 eV of the edge.", "Spin–orbit coupling on its heavy atoms can change the masses markedly.", "Coordinates of k are in the reciprocal axes of the conventional cell.", "The remaining notes are on the crystal's structure and ground state.", "r²SCAN puts Cu's and Ag's filled d levels too high, so such a compound's gap is typically 0.8 to 1.5 eV too narrow, and can close."], "structure": {"cell": {"a": 7.283, "b": 10.523, "c": 6.956}, "sites": [["Ag", "4a", 0, 0, 0.25], ["Ta", "4b", 0.5, 0, 0.25], ["Ta", "8j", 0.2412, 0.2672, 0], ["O", "8j", 0.0066, 0.8242, 0], ["O", "8j", 0.1199, 0.4342, 0], ["O", "16k", 0.1891, 0.3545, 0.2961]], "relaxed_in": "r²SCAN", "starting_structure": "a calculated one from the Materials Project"}, "values": {"electron_mass_mₑ": 1.1, "electron_masses_by_direction_mₑ": {"along a": 0.54, "along c": 1.7, "along b": 4.6}, "electron_density_of_states_mass_mₑ": 1.6, "effective_density_of_conduction_states_at_300_K_per_cm3": 5e+19, "conduction_bottom_at": "zone-boundary point k = (0, 1, 0)", "distance_to_the_next_conduction_band_eV": 0.76, "hole_mass_mₑ": 3.8, "hole_masses_by_direction_mₑ": {"along b": 2.3, "along a": 5.6, "along c": 6.0}, "hole_density_of_states_mass_mₑ": 4.8, "effective_density_of_valence_states_at_300_K_per_cm3": 2.7e+20, "valence_top_at": "zone-boundary point k = (0, 1, 0)", "distance_to_the_next_valence_band_eV": 0.07}, "ground_state": {"method": "r²SCAN", "program": "dft", "energy_above_hull_meV_per_atom": 10, "magnetic_order": "none"}, "run_times": {"this_property": ["r²SCAN single point with band energies, 5 runs (24 atoms, 48 k-points): from 7 s (bands at 38 k-points) to 36 s (bands at 320 k-points) on 16 vCPUs (AMD EPYC), summing to 2.0 min.", "BoltzTraP2, band interpolation and Boltzmann transport (24 atoms, 5 bands, 496 irreducible k-points): 5 s on 4 vCPUs (AMD EPYC).", "Together these used 32 vCPU-minutes."]}}